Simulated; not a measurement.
{"formula": "CaZrGeO5", "space_group": "P-1", "property": "Raman spectrum", "method": {"name": "harmonic modes at Γ, from force constants, Born charges and Raman tensors by perturbation theory in r²SCAN, with Placzek's formula for a powder's areas at 532 nm and 300 K, off resonance", "program": "The DFT code, with our own scripts for the modes, their symmetries and their areas", "known_error": "In our tests on 40 insulators, half of 110 measured Raman lines were met within 1.4%, and nine in ten within 7%; the line of largest area was the one that is measured strongest in 8 of 10 crystals (whose spectra we took from memory), and no efficiency was set against a measured one."}, "notes": ["Strongest means of largest area. Widths aren't calculated, and a narrow line may stand taller.", "Only a few kinds of bond are examined in naming a mode's motion, so it may also stretch others.", "The remaining notes are on the crystal's structure and ground state.", "The gap in r²SCAN is typically 20 to 30% too narrow, by our tests."], "caution": "Some of these results are doubtful; see the notes after them.", "values": {"lines_allowed_by_symmetry": 21, "strongest_line_cm-1": 504, "strongest_line_percent_of_area": 15, "strongest_line_efficiency_1e-9_per_cm_per_sr": 55, "total_efficiency_1e-9_per_cm_per_sr": 380, "lines": [{"frequency_cm-1": 102, "symmetry": "Ag", "area_percent_of_strongest": 21, "kinetic_energy_and_motion": "O 44%, Ca 39%, Ge 17%"}, {"frequency_cm-1": 115, "symmetry": "Ag", "area_percent_of_strongest": 26, "kinetic_energy_and_motion": "Ca 63%, O 25%"}, {"frequency_cm-1": 147, "symmetry": "Ag", "area_percent_of_strongest": 7, "kinetic_energy_and_motion": "O 51%, Ge 37%; shifts GeO₄ groups"}, {"frequency_cm-1": 156, "symmetry": "Ag", "area_percent_of_strongest": 10, "kinetic_energy_and_motion": "O 53%, Ge 36%; shifts GeO₄ groups"}, {"frequency_cm-1": 192, "symmetry": "Ag", "area_percent_of_strongest": 7, "kinetic_energy_and_motion": "Ge 46%, O 42%"}, {"frequency_cm-1": 223, "symmetry": "Ag", "area_percent_of_strongest": 10, "kinetic_energy_and_motion": "Ca 70%, O 17%"}, {"frequency_cm-1": 250, "symmetry": "Ag", "area_percent_of_strongest": 25, "kinetic_energy_and_motion": "Ca 63%, O 28%"}, {"frequency_cm-1": 261, "symmetry": "Ag", "area_percent_of_strongest": 11, "kinetic_energy_and_motion": "O 76%, Ge 21%"}, {"frequency_cm-1": 281, "symmetry": "Ag", "area_percent_of_strongest": 14, "kinetic_energy_and_motion": "O 80%"}, {"frequency_cm-1": 320, "symmetry": "Ag", "area_percent_of_strongest": 18, "kinetic_energy_and_motion": "O 90%; turns GeO₄ groups"}, {"frequency_cm-1": 339, "symmetry": "Ag", "area_percent_of_strongest": 68, "kinetic_energy_and_motion": "O 96%; bends GeO₄ groups"}, {"frequency_cm-1": 392, "symmetry": "Ag", "area_percent_of_strongest": 76, "kinetic_energy_and_motion": "O 92%; bends GeO₄ groups"}, {"frequency_cm-1": 424, "symmetry": "Ag", "area_percent_of_strongest": 27, "kinetic_energy_and_motion": "O 84%, Ge 16%; bends GeO₄ groups"}, {"frequency_cm-1": 442, "symmetry": "Ag", "area_percent_of_strongest": 21, "kinetic_energy_and_motion": "O 85%; bends GeO₄ groups"}, {"frequency_cm-1": 467, "symmetry": "Ag", "area_percent_of_strongest": 25, "kinetic_energy_and_motion": "O 88%; bends GeO₄ groups"}, {"frequency_cm-1": 504, "symmetry": "Ag", "area_percent_of_strongest": 100, "kinetic_energy_and_motion": "O 94%"}, {"frequency_cm-1": 678, "symmetry": "Ag", "area_percent_of_strongest": 43, "kinetic_energy_and_motion": "O 94%; stretches Zr–O"}, {"frequency_cm-1": 697, "symmetry": "Ag", "area_percent_of_strongest": 32, "kinetic_energy_and_motion": "O 88%; stretches Ge–O antisymmetrically"}, {"frequency_cm-1": 755, "symmetry": "Ag", "area_percent_of_strongest": 52, "kinetic_energy_and_motion": "O 85%, Ge 15%; stretches Ge–O antisymmetrically"}, {"frequency_cm-1": 815, "symmetry": "Ag", "area_percent_of_strongest": 57, "kinetic_energy_and_motion": "O 97%; stretches Ge–O"}, {"frequency_cm-1": 858, "symmetry": "Ag", "area_percent_of_strongest": 37, "kinetic_energy_and_motion": "O 94%; stretches Ge–O"}], "optical_modes_by_where_symmetry_allows_them": {"Raman": "21Ag", "infrared": "24Au"}, "mean_electronic_permittivity": 3.64}, "structure": {"cell": {"a": 5.579, "b": 5.79, "c": 7.469, "alpha": 104.42, "beta": 101.78, "gamma": 107.29}, "sites": [["Ca", "2i", 0.3462, 0.6811, 0.2052], ["Zr", "1a", 0, 0, 0], ["Zr", "1b", 0, 0, 0.5], ["Ge", "2i", 0.3148, 0.6747, 0.7508], ["O", "2i", 0.0734, 0.6627, 0.8728], ["O", "2i", 0.1028, 0.9303, 0.2509], ["O", "2i", 0.2829, 0.3748, 0.6045], ["O", "2i", 0.3112, 0.891, 0.6251], ["O", "2i", 0.3975, 0.2459, 0.0567]], "relaxed_in": "r²SCAN", "starting_structure": "a calculated one from the Materials Project"}, "ground_state": {"method": "r²SCAN", "program": "dft", "energy_above_hull_meV_per_atom": 10, "magnetic_order": "none"}, "notes_on_the_results": {"notes": ["The line at 392 cm⁻¹ is 76% as strong as the strongest, so the calculation's error could make them change places.", "In the vibration at 504 cm⁻¹, with the largest move of an atom taken as 0.1 Å, the first-order changes of length include 0.00 to +0.03 Å for Ge–O (1.74 to 1.77 Å long, and changing most at 1.77), 0.00 to +0.05 Å for Zr–O (2.02 to 2.14 Å long, and changing most at 2.14) and −0.11 to 0.00 Å for Ca–O (2.27 to 2.69 Å long, and changing most at 2.27).", "For the three strongest lines, the sites with at least 15% of the kinetic energy are: O2 (51%) and O1 (23%) in the Ag line at 504 cm⁻¹; O4 (48%), O2 (20%) and O1 (18%) in the Ag line at 392 cm⁻¹; O3 (38%), O5 (35%) and O4 (16%) in the Ag line at 339 cm⁻¹. An element's sites are numbered in the structure's order.", "A separate calculation of its harmonic spectrum, by frozen waves, found no imaginary mode at its own wavevectors."]}, "run_times": {"this_property": ["r²SCAN DFPT Γ-point phonons, permittivity and Born charges with their ground state (16 atoms, 48 k-points, further k-points of its own for the field's response): 41 s on 16 vCPUs (AMD EPYC).", "r²SCAN DFPT Raman tensors and χ⁽²⁾ with their ground state (16 atoms, 3×3×3 k-mesh, 48-point k-mesh for the density and further k-points of its own for the field's response): 1.9 min on 16 vCPUs (AMD EPYC).", "Together these used 42 vCPU-minutes."]}}